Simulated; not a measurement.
{"formula": "Ca2Cu4As3P", "space_group": "P-4m2", "property": "relaxed structure and formation energy", "method": {"name": "r²SCAN", "program": "dft", "known_error": "On compounds other than oxides and halides in our tests, it missed measured formation enthalpies by 0.06 eV per atom and volumes by 1.6% on average. Its competing phases and elements may have used any of our builds. Put on one zero, their energies agreed within 0.13 meV per atom in nine of ten, but about one magnetic run in fifty ended in another state."}, "notes": ["A learned potential took the relaxation's first steps, and DFT finished it. No distortion of lower symmetry was looked for, except any that an order of spins or orbitals brings, so the crystal may be unstable against one.", "The hull is built from a list of measured and predicted phases of these elements, in the same method. Most of those were relaxed by a learned potential and then loosely by DFT, which in a few left the potential's cell as it was.", "In our tests the cohesive energies of 22 transition metals missed by 0.4 eV per atom on average, and a compound carries its elements' errors in proportion.", "The states at the Fermi level are averaged over about 0.1 eV.", "A label such as Cu1 counts that element's sites, in the structure's order.", "Our list of phases has no other structure of this formula, so none was compared."], "structure": {"cell": {"a": 4.128, "c": 10.065}, "sites": [["Ca", "2g", 0, 0.5, 0.2478], ["Cu", "1a", 0, 0, 0], ["Cu", "1b", 0.5, 0.5, 0], ["Cu", "2g", 0, 0.5, 0.6259], ["As", "1c", 0.5, 0.5, 0.5], ["As", "2g", 0, 0.5, 0.8625], ["P", "1d", 0, 0, 0.5]], "relaxed_in": "r²SCAN", "before_relaxation": {"source": "a calculated one from the Alexandria database", "space_group": "P-4m2", "cell": {"a": 4.184, "c": 10.06}, "sites": [["Ca", "2g", 0, 0.5, 0.2494], ["Cu", "1a", 0, 0, 0], ["Cu", "1b", 0.5, 0.5, 0], ["Cu", "2g", 0, 0.5, 0.6248], ["As", "1c", 0.5, 0.5, 0.5], ["As", "2g", 0, 0.5, 0.8635], ["P", "1d", 0, 0, 0.5]]}}, "values": {"formation_energy_eV_per_atom": -0.575, "energy_above_hull_meV_per_atom": 40, "cohesive_energy_eV_per_atom": 3.75, "band_gap_eV": 0.0, "states_at_fermi_level_per_eV_per_atom": 0.32, "unenhanced_sommerfeld_coefficient_mJ_per_K2_per_mol_of_atoms": 0.76, "density_g_per_cm3": 5.71, "volume_Å3_per_atom": 17.15, "magnetic_order": "none", "dimensions_of_bonding": 3, "is_polar": false, "nearest_neighbours_Å": {"Cu–As": 2.38, "Cu–P": 2.42, "Ca–As": 3.12}, "neighbours": {"Ca": "6 As (4 at 3.12 and 2 at 3.27 Å), 8 Cu (4 at 3.18 and 4 at 3.24 Å) and 2 P at 3.27 Å [1 more As at 3.88 Å]", "Cu1 and Cu2": "4 As at 2.49 Å and 4 Cu at 2.92 Å [CuAs₄ tetrahedron]", "Cu3": "3 As (1 at 2.38 and 2 at 2.42 Å) and 2 P at 2.42 Å [distorted CuAs₃P₂ square pyramid]", "As1": "4 Cu at 2.42 Å and 4 Ca at 3.27 Å", "As2": "5 Cu (1 at 2.38 and 4 at 2.49 Å) and 4 Ca at 3.12 Å", "P": "4 Cu at 2.42 Å and 4 Ca at 3.27 Å"}, "lowest_mixture_of_other_formulas": [{"formula": "Ca2Cu3As4", "space_group": "C222", "share_of_atoms": 0.675, "formation_energy_eV_per_atom": -0.649, "structure_is_from": "our own calculations"}, {"formula": "CaCu4P2", "space_group": "P4_2/mnm", "share_of_atoms": 0.28, "formation_energy_eV_per_atom": -0.514, "structure_is_from": "the Materials Project"}, {"formula": "Ca2Cu3P4", "space_group": "Ibam", "share_of_atoms": 0.045, "formation_energy_eV_per_atom": -0.733, "structure_is_from": "OQMD"}], "energy_above_that_mixture_meV_per_atom": 40}, "notes_on_the_results": {"notes": ["Through its 6 As and 2 P, Ca shares faces with 4 Ca and 5 Cu, edges with 4 Ca and 4 Cu, and corners with 4 Ca and 12 Cu. Through their 4 As, Cu1 and Cu2 each share edges with 4 Ca and 4 Cu, and corners with 8 Ca and 8 Cu (Cu–As–Cu 112 to 124°). Through its 3 As and 2 P, Cu3 shares faces with 5 Ca, edges with 4 Cu, and corners with 4 Ca and 8 Cu (Cu–As/P–Cu 117 to 124°).", "The formation energy is relative to fcc Ca, fcc Cu, black As (not its usual form) and black P (measured enthalpies usually start from red P or else from white P, which lies higher).", "No lower state came from starting with parallel spins."]}, "run_times": {"relaxation_and_ground_state": ["The learned potential PET-MAD, first guess at the structure, which DFT may not use (10 atoms): 11 s on 4 vCPUs (AMD EPYC).", "r²SCAN single point, 5 runs (10 atoms): from 12 s (196 k-points, light settings) to 28 s (576 k-points) on 4 vCPUs (AMD EPYC), summing to 1.7 min.", "r²SCAN relaxation, 2 runs (10 atoms): 14 s (256 k-points, 6 steps) and 20 s (576 k-points, 5 steps) on 16 vCPUs (AMD EPYC).", "r²SCAN single point with band energies (10 atoms, 256 k-points, bands at 144 k-points): 20 s on 16 vCPUs (AMD EPYC).", "Together these used 22 vCPU-minutes."]}}